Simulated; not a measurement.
{"series": "Knocking W, kicked with one shared ligand, off bare W(110), along the normal, after a modification (3 in the cell, or 3.5 per nm²)", "what_changes": "the modifier, and with it the site", "about": "These values are gathered from the members' own records, and the series may have further members that aren't given here. A pair of members is compared in the methods that have both. The methods disagree on it if two put it in opposite orders, each by more than any stated margin, and it's otherwise too close to tell if one is within that margin. Signs are counted likewise. A percentage is null where the mean size is within the margin. Agreement between methods doesn't show that they're right.", "quantities": [{"quantity": "the least kick that takes it off, in eV", "methods_and_checks": ["Molecular dynamics in r²SCAN in VASP, on few k-points, with each threshold found to within 3%. Where surfaces are compared, each has one site, chosen for its few bonds to the host, and beside a foreign atom if any is. It needn't be the easiest site. A group's atoms all get the same velocity, and the threshold for a recoil of just one of them could be quite different. A sample was searched again in other functionals. Three thresholds in r²SCAN were checked against electron-beam damage. A threshold's largest part is the energy to free an atom, which was checked by 24 elements' cohesive energies, without zero-point or spin–orbit terms. In r²SCAN those are a mean of 0.36 eV (6%) off, and the differences between elements 0.51 eV (25%), of which 94% have the right sign. The three thresholds meet the marks that were set beforehand, but those differences miss theirs, of 20%, so a comparison between elemental solids is rough."], "members": [{"member": "added Cl: WCl from atom 56, with 12 bonds to W", "r²SCAN": 12.1}, {"member": "added F: WF from atom 54, with 11 bonds to W", "r²SCAN": 11.4}, {"member": "added H: WH from atom 49, with 12 bonds to W", "note": "W leaves.", "r²SCAN": 10.6}, {"member": "added O: WO from atom 48, with 12 bonds to W", "note": "W leaves.", "r²SCAN": 11.5}]}, {"quantity": "the frozen removal energy, in eV", "methods_and_checks": ["In VASP, on few k-points. The energy to take the kicked atoms far away with every atom frozen, theirs and the slab's, as single points on the r²SCAN structure. The slab and the free atoms are each neutral, and each the lowest that a few starting spins led to. The other methods start from r²SCAN's electronic states, and only rVV10 has long-range dispersion. Nothing relaxes, so it's more than a desorption energy. It can't be measured."], "members": [{"member": "added Cl: WCl from atom 56, with 12 bonds to W", "r²SCAN": 10.87, "r²SCAN+rVV10": 11.43, "PBEsol": 12.17, "RPBE": 9.72}, {"member": "added F: WF from atom 54, with 11 bonds to W", "r²SCAN": 10.57, "r²SCAN+rVV10": 11.04, "PBEsol": 11.67, "RPBE": 9.44}, {"member": "added H: WH from atom 49, with 12 bonds to W", "r²SCAN": 11.12, "r²SCAN+rVV10": 11.55, "PBEsol": 12.27, "RPBE": 10.13}, {"member": "added O: WO from atom 48, with 12 bonds to W", "r²SCAN": 13.06, "r²SCAN+rVV10": 13.54, "PBEsol": 13.99, "RPBE": 11.56}], "agreement": {"margin": 0.1, "all methods": {"on_each_member's_sign": {"agree": 4, "disagree": 0}, "on_each_pair's_order": {"agree": 5, "disagree": 0, "too_close_to_tell": 1}}, "r²SCAN+rVV10 against r²SCAN": {"on_each_member's_sign": {"agree": 4, "disagree": 0}, "on_each_pair's_order": {"agree": 6, "disagree": 0}, "mean_difference": 0.485, "mean_absolute_difference_as_percent_of_the_mean_size": 4.3, "mean_absolute_difference_in_changes_between_members_as_percent_of_their_mean_size": 5.2}, "PBEsol against r²SCAN": {"on_each_member's_sign": {"agree": 4, "disagree": 0}, "on_each_pair's_order": {"agree": 5, "disagree": 0, "too_close_to_tell": 1}, "mean_difference": 1.12, "mean_absolute_difference_as_percent_of_the_mean_size": 9.8, "mean_absolute_difference_in_changes_between_members_as_percent_of_their_mean_size": 15.0}, "RPBE against r²SCAN": {"on_each_member's_sign": {"agree": 4, "disagree": 0}, "on_each_pair's_order": {"agree": 6, "disagree": 0}, "mean_difference": -1.19, "mean_absolute_difference_as_percent_of_the_mean_size": 10.5, "mean_absolute_difference_in_changes_between_members_as_percent_of_their_mean_size": 20.1}}}]}